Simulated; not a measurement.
{"material": "amorphous Hf₆₃Zr₃₇ oxide", "family": "amorphous high-κ oxides", "design": {"base": "Zr", "second": "Hf", "second_percent": 63, "third": null, "third_percent": 0, "fourth": null, "fourth_percent": 0, "nitrogen": 0}, "nominal_atomic_percent": {"Hf": 21.0, "O": 66.67, "Zr": 12.33}, "method": "One cell of this glass, which learned potentials quenched from the melt and DFT then relaxed. One cell's values scatter about the glass's. Springs kept the hot anions from pairing. So fast a quench leaves more disorder than a real glass has, and the composition may really crystallise or unmix. VASP then calculated the cells in r²SCAN+rVV10 at one k-point, without spin. A cell counts as relaxed if no force is over 0.15 eV/Å. A learned potential proposes how the ions follow a strain or a field, and directions in which it slides are pinned. That can leave one cell's modulus a fifth too high. The moduli are Voigt's averages, an upper bound. Neighbours are counted within 1.32 times the cation's usual distance to its three nearest anions, and their means are over the cations. The mean bond length averages each kind of bond's median. The formation energy is from the elements' crystals and molecules, whose runs had their own cutoff and k-meshes, with no correction. The electrons' responses are plain r²SCAN's. The spectrum is of independent electrons on a finer mesh, with the empty bands raised by HSE06's shift. Tauc's line is fitted where α is 30,000 to 200,000 per cm, and no gap is given where it ends well below the cells' lowest transitions. The index is at 633 nm, from ε∞ in a finite field, with that spectrum's dispersion.", "check_against_measurements": {"summary": "Against measurements on dense films and bulk glasses of oxides and oxynitrides, this method's mean error, and its root-mean-square error in a change, were: density 1% low and 5% (45 cases); Young's modulus 18% low and 21% (29 cases); index 1% high and 3% (34 cases); dielectric constant κ 3% low and 37% (76 cases); Tauc gap 13% low and 23% (31 cases, and 1 with no value). Over amorphous materials of all sorts, they were 1% high and 2% for 50 bond lengths, and 1% high and 13% for 53 coordination numbers. No formation energy or thermal conductivity was compared.", "properties": {"density": {"bar": "met", "least_change_taken_as_resolved": "12%"}, "Young's modulus": {"bar": "missed, with an error in a change of 21% (23% among films), against a bar of 11% and 64% for predicting no change", "least_change_taken_as_resolved": "26%"}, "refractive index": {"bar": "missed, with an error in a change of 4.1% among films, against a bar of 3.5% and 19% for predicting no change", "least_change_taken_as_resolved": "7%"}, "dielectric constant κ": {"bar": "missed, with an error in a change of 37% (45% among films), against a bar of 15% and 90% for predicting no change", "least_change_taken_as_resolved": "57%"}, "Tauc gap": {"bar": "missed, with an error in a change of 23%, against a bar of 9% and 39% for predicting no change", "least_change_taken_as_resolved": "26%"}, "mean bond length": {"bar": "missed, with an error in a change of 2.7% among films, against a bar of 2% and 22% for predicting no change", "least_change_taken_as_resolved": "4%"}, "mean coordination number": {"bar": "missed, with an error in a change of 13% (15% among films), against a bar of 10% and 69% for predicting no change", "least_change_taken_as_resolved": "17%"}}}, "known_limit": "In the comparison with measurements, five of nine films with much La or Zr had a calculated κ of 1.6 to 1.8 times the measured one, though two of LaLuO₃ had a third too little. So a rise in κ that comes from adding either may not be real.", "atoms_in_the_cell": {"Hf": 21, "O": 68, "Zr": 13}, "density_g_per_cm3": 7.87, "youngs_modulus_gpa": 136.409, "mean_coordination": 6.412, "mean_bond_length_angstrom": 2.123, "formation_energy_ev_per_atom": -3.683, "bulk_modulus_gpa": 139.552, "shear_modulus_gpa": 51.01, "failures": [], "structure_from_the_learned_potential": {"cubic_cell_side_angstrom": 10.849, "positions_angstrom": {"Hf": [[9.465, 5.576, 4.387], [2.161, 5.018, 4.562], [3.809, 8.267, 0.286], [4.385, 2.553, 5.989], [8.578, 1.489, 10.566], [0.602, 8.33, 3.403], [9.612, 7.953, 7.582], [10.364, 9.538, 0.362], [1.59, 1.089, 5.151], [5.487, 5.229, 0.023], [3.07, 3.511, 9.217], [7.784, 8.154, 4.498], [7.105, 10.18, 1.907], [4.225, 6.097, 7.947], [0.818, 1.4, 9.92], [10.772, 4.082, 7.354], [6.865, 8.189, 10.036], [4.99, 6.848, 3.4], [4.825, 0.813, 10.484], [8.549, 5.227, 9.373], [2.52, 8.044, 5.914]], "O": [[6.714, 0.935, 0.372], [6.232, 0.464, 3.292], [9.935, 7.703, 4.434], [6.422, 6.401, 4.647], [10.268, 5.924, 8.326], [1.629, 4.755, 8.286], [3.071, 9.153, 1.961], [5.703, 6.719, 6.974], [5.59, 0.861, 5.793], [6.368, 4.963, 8.774], [6.7, 9.612, 8.789], [5.276, 2.897, 4.152], [2.865, 1.472, 9.401], [8.632, 2.057, 3.242], [6.205, 8.675, 3.168], [4.059, 8.192, 4.489], [1.959, 4.049, 2.499], [6.336, 3.284, 6.506], [8.97, 0.085, 1.271], [1.294, 10.714, 0.251], [5.341, 1.038, 8.394], [3.968, 5.155, 3.653], [10.539, 0.267, 5.271], [10.022, 5.191, 0.033], [8.379, 8.54, 0.605], [4.8, 6.736, 1.357], [10.23, 5.143, 2.611], [4.996, 2.968, 10.019], [8.214, 1.2, 6.01], [2.732, 3.04, 4.848], [2.113, 7.407, 10.647], [8.532, 6.764, 6.101], [5.133, 7.227, 9.731], [5.722, 9.405, 0.582], [8.181, 6.66, 3.019], [0.37, 2.366, 6.304], [8.541, 9.766, 3.486], [8.07, 4.244, 4.816], [8.609, 4.259, 7.552], [10.307, 2.222, 0.645], [9.911, 0.17, 9.732], [10.591, 8.316, 9.474], [5.239, 4.025, 1.555], [3.705, 5.257, 9.888], [8.992, 9.806, 7.228], [0.685, 7.811, 6.991], [0.307, 10.054, 2.342], [3.046, 5.999, 6.121], [7.867, 3.374, 10.148], [1.587, 3.289, 10.61], [3.37, 0.503, 3.957], [0.221, 4.928, 5.459], [7.4, 6.071, 0.167], [2.935, 7.669, 8.054], [1.577, 9.511, 4.74], [0.97, 1.452, 3.239], [10.746, 7.766, 1.493], [3.687, 1.42, 1.302], [1.782, 6.914, 4.038], [6.635, 9.331, 5.715], [3.78, 9.966, 9.871], [4.105, 3.926, 7.504], [2.977, 1.324, 6.7], [7.968, 1.337, 8.511], [3.718, 9.66, 6.473], [10.435, 2.506, 8.663], [1.018, 0.115, 8.047], [8.109, 7.169, 8.771]], "Zr": [[0.346, 3.903, 1.245], [3.009, 10.639, 8.061], [7.014, 5.345, 6.402], [7.196, 2.217, 4.6], [5.0, 10.091, 4.542], [6.906, 10.749, 7.205], [2.3, 0.103, 2.166], [9.857, 0.535, 3.367], [3.925, 3.193, 2.681], [6.512, 2.88, 8.566], [1.227, 6.905, 8.965], [9.932, 0.856, 7.257], [9.116, 6.606, 1.322]]}}, "structure_relaxed_by_dft": {"cubic_cell_side_angstrom": 10.831, "positions_angstrom": {"Hf": [[9.47, 5.577, 4.386], [2.166, 5.008, 4.584], [3.803, 8.259, 0.289], [4.38, 2.536, 5.993], [8.561, 1.492, 10.547], [0.625, 8.318, 3.375], [9.589, 7.929, 7.566], [10.344, 9.522, 0.348], [1.587, 1.073, 5.153], [5.474, 5.205, 0.029], [3.058, 3.511, 9.191], [7.784, 8.151, 4.491], [7.096, 10.157, 1.897], [4.24, 6.113, 7.951], [0.824, 1.4, 9.91], [10.734, 4.063, 7.346], [6.85, 8.177, 10.027], [4.996, 6.831, 3.385], [4.81, 0.847, 10.467], [8.531, 5.226, 9.366], [2.521, 8.036, 5.897]], "O": [[6.699, 0.918, 0.358], [6.214, 0.455, 3.27], [9.938, 7.702, 4.418], [6.407, 6.376, 4.653], [10.24, 5.911, 8.304], [1.614, 4.735, 8.274], [3.039, 9.11, 1.976], [5.711, 6.736, 6.97], [5.583, 0.857, 5.769], [6.345, 4.966, 8.765], [6.688, 9.604, 8.781], [5.269, 2.895, 4.154], [2.861, 1.468, 9.366], [8.613, 2.071, 3.218], [6.202, 8.647, 3.159], [4.05, 8.163, 4.471], [1.952, 4.052, 2.516], [6.328, 3.279, 6.493], [8.959, 0.093, 1.26], [1.294, 10.683, 0.234], [5.333, 1.057, 8.364], [3.963, 5.146, 3.664], [10.516, 0.264, 5.262], [10.011, 5.187, 0.029], [8.371, 8.533, 0.602], [4.776, 6.712, 1.347], [10.209, 5.138, 2.604], [4.983, 2.97, 10.011], [8.2, 1.191, 5.987], [2.73, 3.03, 4.847], [2.107, 7.399, 10.616], [8.526, 6.755, 6.08], [5.113, 7.222, 9.712], [5.714, 9.349, 0.595], [8.165, 6.651, 3.032], [0.374, 2.353, 6.3], [8.522, 9.76, 3.479], [8.075, 4.239, 4.818], [8.579, 4.239, 7.56], [10.297, 2.215, 0.638], [9.896, 0.17, 9.707], [10.559, 8.292, 9.455], [5.225, 4.012, 1.565], [3.701, 5.247, 9.872], [8.966, 9.776, 7.204], [0.684, 7.789, 6.973], [0.297, 10.043, 2.322], [3.04, 5.996, 6.136], [7.845, 3.376, 10.146], [1.608, 3.268, 10.616], [3.372, 0.52, 3.937], [0.223, 4.909, 5.464], [7.378, 6.072, 0.175], [2.943, 7.703, 8.034], [1.583, 9.519, 4.714], [0.967, 1.447, 3.232], [10.726, 7.754, 1.487], [3.674, 1.413, 1.295], [1.774, 6.893, 4.045], [6.617, 9.313, 5.696], [3.784, 9.967, 9.878], [4.109, 3.927, 7.493], [2.973, 1.304, 6.692], [7.961, 1.34, 8.49], [3.721, 9.654, 6.437], [10.428, 2.5, 8.658], [1.016, 0.096, 8.021], [8.087, 7.155, 8.751]], "Zr": [[0.353, 3.896, 1.254], [3.006, 10.591, 8.055], [7.003, 5.342, 6.384], [7.189, 2.236, 4.594], [4.989, 10.064, 4.519], [6.887, 10.731, 7.185], [2.288, 0.098, 2.166], [9.836, 0.546, 3.352], [3.906, 3.182, 2.698], [6.508, 2.884, 8.545], [1.222, 6.896, 8.933], [9.914, 0.835, 7.25], [9.096, 6.595, 1.328]]}}, "run_times": ["melt and quench on the learned potential PET-MAD-S 1.6, 2 runs (99 atoms): 6,845 to 6,940 s each on 4 vCPUs (AMD EPYC).", "r²SCAN+rVV10 relaxation in VASP, 6 runs (99 to 102 atoms): 305 to 426 s each on 16 vCPUs (AMD EPYC, Intel Xeon).", "r²SCAN response to a field in VASP, 4 runs (99 to 102 atoms): 1,109 to 2,073 s each on 16 vCPUs (AMD EPYC, Intel Xeon).", "r²SCAN+rVV10 force constants in VASP, 4 runs (99 to 102 atoms): 506 to 821 s each on 16 vCPUs (AMD EPYC, Intel Xeon).", "r²SCAN+rVV10 elastic constants in VASP, 6 runs (99 to 102 atoms): 877 to 1,688 s each on 16 vCPUs (AMD EPYC, Intel Xeon).", "HSE06 levels in VASP, 4 runs (99 to 102 atoms): 206 to 380 s each on 16 vCPUs (AMD EPYC).", "r²SCAN optical spectrum in VASP, 4 runs (99 to 102 atoms): 489 to 1,205 s each on 16 vCPUs (AMD EPYC, Intel Xeon).", "melt and quench on the learned potential PET-MAD-S 1.6 (with VASP's single points, to correct its pressure), 4 runs (99 to 102 atoms): 5,967 to 8,184 s each on 4 vCPUs (AMD EPYC)."]}